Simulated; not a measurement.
{"formula": "C24H34Cl2N4NiO4P2S4", "space_group": "P-1", "property": "electric field gradients and quadrupole couplings", "method": {"name": "r²SCAN+rVV10", "program": "our DFT code", "known_error": "In our tests on 74 crystals, 83 quadrupole couplings of various elements lay typically 10% from the measured ones, and within 25% four times in five, though small ones can be far off."}, "notes": ["The gradients are for atoms at rest. Vzz is the tensor's principal value of largest size. A coupling is the size of eQVzz/h, for the isotope's tabulated quadrupole moment Q (Stone, IAEA, INDC(NDS)-0833, 2021). A site's number counts its element's sites in the structure's order.", "The gradient at Ni is less sure than the known error says. In our repeats of gradients over 0.3 × 10²¹ V/m² that passed our other checks, our DFT code's and VASP's sizes differed by over a quarter at 17 of 48 sites of Ni and 12 of 44 of Ir, against 4% of all others.", "Our tests had no ²H, and no ¹⁴N in a molecule. Where water or a CH₃, NH₃ or NH₄ group turns, a measured coupling is an average, and can be far smaller."], "caution": "The crystal's structure or ground state is in some doubt; see the notes after the results.", "values": {"sites": {"N1": {"Vzz_1e21_V_per_m2": 5.53, "asymmetry": 0.68, "isotope": "14N", "quadrupole_coupling_size_MHz": 2.73, "highest_NQR_line_MHz": 2.52}, "N2": {"Vzz_1e21_V_per_m2": -7.18, "asymmetry": 0.36, "isotope": "14N", "quadrupole_coupling_size_MHz": 3.55, "highest_NQR_line_MHz": 2.98}, "H1": {"Vzz_1e21_V_per_m2": 2.63, "asymmetry": 0.08, "isotope": "2H", "quadrupole_coupling_size_MHz": 0.182, "highest_NQR_line_MHz": 0.14}, "H2": {"Vzz_1e21_V_per_m2": 2.88, "asymmetry": 0.06, "isotope": "2H", "quadrupole_coupling_size_MHz": 0.199, "highest_NQR_line_MHz": 0.152}, "H3": {"Vzz_1e21_V_per_m2": 2.69, "asymmetry": 0.07, "isotope": "2H", "quadrupole_coupling_size_MHz": 0.186, "highest_NQR_line_MHz": 0.143}, "H4": {"Vzz_1e21_V_per_m2": 2.81, "asymmetry": 0.03, "isotope": "2H", "quadrupole_coupling_size_MHz": 0.194, "highest_NQR_line_MHz": 0.147}, "H5": {"Vzz_1e21_V_per_m2": 2.79, "asymmetry": 0.03, "isotope": "2H", "quadrupole_coupling_size_MHz": 0.193, "highest_NQR_line_MHz": 0.146}, "H6": {"Vzz_1e21_V_per_m2": 2.67, "asymmetry": 0.07, "isotope": "2H", "quadrupole_coupling_size_MHz": 0.185, "highest_NQR_line_MHz": 0.142}, "H7": {"Vzz_1e21_V_per_m2": 2.78, "asymmetry": 0.07, "isotope": "2H", "quadrupole_coupling_size_MHz": 0.192, "highest_NQR_line_MHz": 0.147}, "H8": {"Vzz_1e21_V_per_m2": 2.79, "asymmetry": 0.04, "isotope": "2H", "quadrupole_coupling_size_MHz": 0.192, "highest_NQR_line_MHz": 0.146}, "H9": {"Vzz_1e21_V_per_m2": 2.82, "asymmetry": 0.03, "isotope": "2H", "quadrupole_coupling_size_MHz": 0.195, "highest_NQR_line_MHz": 0.148}, "H10": {"Vzz_1e21_V_per_m2": 2.83, "asymmetry": 0.03, "isotope": "2H", "quadrupole_coupling_size_MHz": 0.196, "highest_NQR_line_MHz": 0.148}, "H11": {"Vzz_1e21_V_per_m2": 2.69, "asymmetry": 0.07, "isotope": "2H", "quadrupole_coupling_size_MHz": 0.186, "highest_NQR_line_MHz": 0.143}, "H12": {"Vzz_1e21_V_per_m2": 2.85, "asymmetry": 0.07, "isotope": "2H", "quadrupole_coupling_size_MHz": 0.197, "highest_NQR_line_MHz": 0.151}, "H13": {"Vzz_1e21_V_per_m2": 2.81, "asymmetry": 0.05, "isotope": "2H", "quadrupole_coupling_size_MHz": 0.194, "highest_NQR_line_MHz": 0.148}, "H14": {"Vzz_1e21_V_per_m2": 2.63, "asymmetry": 0.07, "isotope": "2H", "quadrupole_coupling_size_MHz": 0.182, "highest_NQR_line_MHz": 0.14}, "H15": {"Vzz_1e21_V_per_m2": 3.08, "asymmetry": 0.2, "isotope": "2H", "quadrupole_coupling_size_MHz": 0.213, "highest_NQR_line_MHz": 0.17}, "H16": {"Vzz_1e21_V_per_m2": 2.67, "asymmetry": 0.07, "isotope": "2H", "quadrupole_coupling_size_MHz": 0.185, "highest_NQR_line_MHz": 0.142}, "H17": {"Vzz_1e21_V_per_m2": 2.9, "asymmetry": 0.07, "isotope": "2H", "quadrupole_coupling_size_MHz": 0.201, "highest_NQR_line_MHz": 0.154}, "Ni": {"Vzz_1e21_V_per_m2": -19.6, "asymmetry": 0.16, "isotope": "61Ni", "quadrupole_coupling_size_MHz": 76.6, "highest_NQR_line_MHz": 38.5}, "C1": {"Vzz_1e21_V_per_m2": 5.39, "asymmetry": 0.1}, "C2": {"Vzz_1e21_V_per_m2": 2.55, "asymmetry": 0.25}, "C3": {"Vzz_1e21_V_per_m2": 5.17, "asymmetry": 0.07}, "C4": {"Vzz_1e21_V_per_m2": 0.75, "asymmetry": 0.25}, "C5": {"Vzz_1e21_V_per_m2": 2.51, "asymmetry": 0.28}, "C6": {"Vzz_1e21_V_per_m2": -3.64, "asymmetry": 0.73}, "C7": {"Vzz_1e21_V_per_m2": 3.07, "asymmetry": 0.06}, "C8": {"Vzz_1e21_V_per_m2": 0.76, "asymmetry": 0.38}, "C9": {"Vzz_1e21_V_per_m2": 2.52, "asymmetry": 0.22}, "C10": {"Vzz_1e21_V_per_m2": 2.38, "asymmetry": 0.59}, "C11": {"Vzz_1e21_V_per_m2": 3.24, "asymmetry": 0.28}, "C12": {"Vzz_1e21_V_per_m2": 2.76, "asymmetry": 0.07}, "P": {"Vzz_1e21_V_per_m2": -3.56, "asymmetry": 0.48}, "O1": {"Vzz_1e21_V_per_m2": 15.1, "asymmetry": 0.7, "isotope": "17O", "quadrupole_coupling_size_MHz": 9.32, "highest_NQR_line_MHz": 2.59}, "O2": {"Vzz_1e21_V_per_m2": 15.3, "asymmetry": 0.72, "isotope": "17O", "quadrupole_coupling_size_MHz": 9.49, "highest_NQR_line_MHz": 2.63}, "S1": {"Vzz_1e21_V_per_m2": 17.2, "asymmetry": 0.41, "isotope": "33S", "quadrupole_coupling_size_MHz": 28.9, "highest_NQR_line_MHz": 14.9}, "S2": {"Vzz_1e21_V_per_m2": 17.1, "asymmetry": 0.01, "isotope": "33S", "quadrupole_coupling_size_MHz": 28.7, "highest_NQR_line_MHz": 14.4}, "Cl": {"Vzz_1e21_V_per_m2": 34.6, "asymmetry": 0.12, "Vzz_axis": "towards a neighbouring C", "isotope": "35Cl", "quadrupole_coupling_size_MHz": 68.4, "highest_NQR_line_MHz": 34.3}}}, "structure": {"cell": {"a": 7.744, "b": 10.01, "c": 11.703, "alpha": 112.99, "beta": 98.85, "gamma": 98.2}, "sites": [["N", "2i", 0.1418, 0.0213, 0.8874], ["N", "2i", 0.3658, 0.8881, 0.8213], ["H", "2i", 0.0627, 0.9986, 0.396], ["H", "2i", 0.0438, 0.3554, 0.3458], ["H", "2i", 0.1152, 0.4469, 0.9139], ["H", "2i", 0.1707, 0.5303, 0.1498], ["H", "2i", 0.1759, 0.7832, 0.4085], ["H", "2i", 0.2242, 0.0248, 0.3091], ["H", "2i", 0.1999, 0.276, 0.1693], ["H", "2i", 0.293, 0.6661, 0.1129], ["H", "2i", 0.3386, 0.8082, 0.3223], ["H", "2i", 0.3505, 0.9451, 0.4768], ["H", "2i", 0.3488, 0.4659, 0.9222], ["H", "2i", 0.3457, 0.7348, 0.5761], ["H", "2i", 0.4041, 0.5472, 0.16], ["H", "2i", 0.3787, 0.6823, 0.8204], ["H", "2i", 0.3989, 0.9534, 0.7755], ["H", "2i", 0.4302, 0.1759, 0.0848], ["H", "2i", 0.4974, 0.3433, 0.6], ["Ni", "1a", 0, 0, 0], ["C", "2i", 0.145, 0.9433, 0.3321], ["C", "2i", 0.1774, 0.3357, 0.3622], ["C", "2i", 0.242, 0.4448, 0.9683], ["C", "2i", 0.2596, 0.8645, 0.3879], ["C", "2i", 0.2388, 0.9193, 0.8846], ["C", "2i", 0.2629, 0.3542, 0.4823], ["C", "2i", 0.2661, 0.2913, 0.2636], ["C", "2i", 0.2794, 0.5532, 0.1061], ["C", "2i", 0.4333, 0.3279, 0.5054], ["C", "2i", 0.4378, 0.2652, 0.2841], ["C", "2i", 0.47, 0.7795, 0.8249], ["C", "2i", 0.4798, 0.7161, 0.5943], ["P", "2i", 0.1669, 0.1522, 0.8353], ["O", "2i", 0.028, 0.8323, 0.2126], ["O", "2i", 0.2306, 0.2974, 0.9652], ["S", "2i", 0.1723, 0.8369, 0.98], ["S", "2i", 0.3181, 0.1303, 0.7144], ["Cl", "2i", 0.1544, 0.4135, 0.6071]], "relaxed_in": "r²SCAN+rVV10", "starting_structure": "a measured one from the Crystallography Open Database"}, "ground_state": {"method": "r²SCAN+rVV10", "program": "our DFT code", "energy_above_hull_meV_per_atom": 208, "magnetic_order": "none"}, "notes_on_the_results": {"notes": ["By Löwdin's projections, Cl's p orbital along the axis of Vzz holds 1.28 electrons, and the two across it 1.94 each on average. These counts move charge from anions to cations, so they compare only between sites with like neighbours, and to about 0.03 electron. In our tests such counts followed large changes of a gradient, but not always those of about 10%.", "The remaining notes are on the crystal's structure and ground state.", "In our tests on crystals of molecules, so narrow a gap in r²SCAN+rVV10 was typically 40 to 50% narrower than HSE06's."]}, "run_times": {"this_property": ["Our DFT code, r²SCAN+rVV10 single point with electric field gradients (75 atoms, 60 k-points): 77 s on 16 vCPUs (Intel Xeon).", "Our DFT code, r²SCAN+rVV10 single point (75 atoms, 60 k-points): 44 s on 16 vCPUs (AMD EPYC).", "Together these used 32 vCPU-minutes."]}}